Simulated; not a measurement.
{"material": "amorphous SiO₂/largely crystalline HfO₂ with an oxide layer of 50% Ga and 50% Ta", "family": "dipole layers between amorphous silica and largely crystalline hafnia", "design": {"dopant": "Ta", "codopant": "Ga", "share": 50}, "added_cations_1e14_per_cm2": {"Ga": 3.63, "Ta": 3.63}, "method": "Learned potentials made this structure. NEP89 quenched the two films, and PET-MAD relaxed them, and then, with every mass set to 25 u, melted the middle of the stack at 5000 K, held it at 3200 K for 4.5 ps, cooled it to 1400 K in 9 ps and then to 100 K, and relaxed it. r²SCAN at 500 eV (PAW, Γ point, dipole correction) then relaxed it for up to 12 steps, towards 0.12 eV/Å. Atoms tagged 0 stayed where the potentials put them, and those tagged 2 moved as one body. The undoped stacks' and crystalline oxides' values were calculated beforehand in the DFT code, with the same PAW files. A threshold shift is the vacuum step of a blank, which is the same stack with a layer of HfO₂, less this stack's.", "check_against_measurements": "This method missed its check: for six elements, differences between mean shifts were 0.32 V off, where 0.25 was allowed and predicting no change gives 0.44. That supports a large change's direction, and not its size. The other quantities are unchecked. No measured shift was compared for Ga.", "limits": "There is no silicon channel, gate metal or fixed charge, and the layer was put at the interface by hand. The potentials have no explicit long-range electrostatics. PET-MAD's energies favour large dipoles more than r²SCAN's do, so it probably exaggerates differences between layers. The slab's free faces can set its gap. The melt's height is fixed by an assumed volume for each oxide, which the added thickness mostly repeats.", "note": "This is one small glass. Its step scatters from glass to glass by 0.6 to 1.2 V, depending on the layer, so only the mean of many is a prediction. A state's shares are as the DFT code divides it among the atoms, and another division would give other shares.", "zero_of_the_shifts": "The blank only adds HfO₂ to HfO₂, which should shift nothing, yet its vacuum step lies 0.26 ± 0.05 V from that of the stack with no layer, for an unknown cause. So the zero of these shifts is unsure by about that much, and those from the blank were mostly more negative than the measured ones.", "threshold_shift_of_all_cells_V": {"mean": 0.022, "standard_error": 0.058, "cells": 127, "mean_from_the_stack_with_no_layer": 0.29}, "r2SCAN": {"vacuum_step_hafnia_less_silica_eV": -1.789, "slab_gap_eV": 4.072, "highest_filled_state_shares": {"Si": 0.0, "O": 0.96, "Hf": 0.04, "Ta": 0.0, "Ga": 0.0}, "lowest_empty_state_shares": {"Si": 0.01, "O": 0.37, "Hf": 0.18, "Ta": 0.4, "Ga": 0.05}, "threshold_shift_V": 0.309, "largest_force_left_eV_per_angstrom": 0.103, "dopants": {"Ga": {"effective_coordination_number": 3.96, "oxygen_bond_angstrom": 1.869, "share_of_its_oxygens_on_Si": 0.5, "share_of_its_oxygens_on_Hf": 0.44}, "Ta": {"effective_coordination_number": 4.66, "oxygen_bond_angstrom": 1.915, "share_of_its_oxygens_on_Si": 0.21, "share_of_its_oxygens_on_Hf": 0.58}}, "Si_O_Si_bridges": 43, "oxygens_on_one_Si": 10, "O_O_bonds": 0}, "structure_from_the_learned_potentials": {"cell_angstrom": [10.5, 10.5, 29.0], "elements": "Si O Si O O O O O O Si O O Si O O O Si O O O Si O O O Si O O O O O Si O Si Si Si Si Si Si O O O O O Si Si O O O Si O O Si O Si Si O O Si O Si O O O O Si O O O O O Si O O Hf O O O O O O O O Hf Hf O Hf O O Hf O O O O O O O O O Hf Hf Hf Hf Hf Hf Hf O Hf O O O O O Hf Hf Hf Hf O O O Hf O O O Hf O O O Hf O O O O O Hf Hf O O O O Hf O Hf O O O O O Ta O O O Ta Ga O O Ga O Ta O Ta O O O O Ga Ga O O", "tags": "001010011000010001111111000001010000111000110110110101100110010001101110211221221112112121212112221212111221111211212211222211222212122112121221111111111111111111111111", "positions_angstrom": [[4.132, 8.754, 5.852], [2.688, 8.373, 5.15], [9.446, 8.256, 13.863], [7.721, 10.191, 6.213], [8.24, 8.061, 12.762], [3.812, 10.216, 6.46], [1.936, 1.716, 5.97], [5.33, 1.505, 9.759], [3.821, 9.301, 12.075], [5.612, 3.394, 6.564], [0.353, 2.418, 8.06], [10.269, 0.332, 6.566], [8.254, 7.881, 8.387], [9.282, 2.826, 10.236], [8.756, 3.938, 7.822], [3.432, 5.638, 8.27], [9.342, 2.672, 8.653], [3.805, 3.343, 9.923], [1.431, 9.675, 11.013], [6.383, 3.933, 10.78], [2.656, 8.624, 11.211], [1.382, 8.326, 16.66], [4.395, 4.849, 15.045], [1.452, 6.081, 9.848], [0.407, 1.832, 6.522], [3.043, 1.366, 8.239], [9.001, 9.326, 8.37], [4.945, 4.82, 6.14], [0.233, 7.231, 5.471], [9.392, 9.403, 10.929], [9.237, 6.753, 5.91], [3.223, 8.031, 9.803], [8.638, 3.799, 6.195], [2.546, 6.866, 8.895], [3.883, 5.871, 6.715], [1.753, 7.31, 5.997], [1.026, 6.27, 11.392], [6.682, 1.44, 13.335], [3.129, 1.095, 11.097], [9.83, 2.774, 5.694], [2.514, 5.866, 5.82], [5.71, 3.415, 8.168], [10.357, 1.182, 11.969], [0.078, 10.092, 11.797], [7.04, 8.724, 5.994], [4.266, 2.071, 15.589], [0.016, 3.143, 18.0], [8.46, 1.379, 8.175], [5.451, 3.175, 9.728], [7.8, 1.59, 12.163], [4.424, 7.41, 6.74], [8.833, 7.919, 11.232], [5.634, 8.903, 5.19], [2.781, 1.723, 14.958], [9.185, 2.342, 11.785], [9.16, 6.843, 7.533], [8.917, 5.226, 5.482], [3.685, 1.717, 9.71], [7.966, 7.472, 9.94], [3.354, 1.25, 6.671], [6.888, 8.104, 7.515], [9.978, 6.759, 11.445], [7.098, 3.296, 5.898], [4.581, 2.198, 6.159], [8.854, 0.055, 7.325], [1.746, 1.311, 16.071], [5.364, 0.808, 12.644], [1.863, 7.658, 7.617], [6.585, 5.874, 13.448], [2.037, 7.363, 12.011], [3.846, 0.396, 12.396], [8.114, 7.74, 5.247], [9.169, 1.506, 23.796], [2.723, 6.947, 16.186], [8.674, 6.343, 17.995], [6.36, 1.504, 23.846], [9.17, 5.008, 23.794], [6.981, 7.946, 16.375], [1.43, 3.255, 22.034], [3.925, 8.504, 23.797], [5.28, 4.832, 19.95], [0.047, 4.926, 19.917], [1.466, 4.848, 18.454], [10.464, 10.253, 23.423], [8.05, 3.481, 18.155], [4.122, 3.108, 19.664], [3.92, 1.511, 23.792], [7.997, 4.989, 20.2], [7.797, 1.506, 22.323], [5.413, 9.387, 18.601], [3.961, 6.754, 21.837], [3.03, 8.433, 20.028], [9.175, 8.507, 23.796], [5.915, 6.896, 18.754], [9.534, 1.266, 16.043], [3.917, 5.008, 23.798], [6.359, 5.004, 23.847], [3.954, 3.262, 21.837], [6.734, 5.018, 18.521], [5.214, 6.755, 23.423], [5.993, 6.61, 15.163], [2.548, 5.006, 22.321], [9.253, 3.376, 19.75], [9.688, 6.915, 19.77], [4.085, 6.53, 19.712], [6.68, 3.255, 22.033], [10.466, 6.755, 23.418], [8.483, 1.501, 20.163], [7.87, 10.216, 17.748], [5.298, 1.54, 19.663], [0.098, 8.746, 20.331], [9.206, 3.254, 21.839], [9.225, 10.2, 19.596], [10.034, 7.194, 16.637], [7.796, 5.006, 22.322], [1.359, 8.966, 18.691], [9.209, 10.254, 21.839], [1.11, 5.006, 23.844], [9.88, 6.734, 14.381], [4.109, 10.48, 19.741], [1.109, 1.504, 23.85], [6.366, 8.507, 23.848], [6.683, 10.254, 22.031], [5.209, 3.256, 23.421], [4.17, 4.831, 12.319], [0.999, 6.893, 18.869], [6.685, 6.756, 22.036], [5.217, 10.254, 23.421], [1.433, 10.256, 22.034], [3.959, 10.252, 21.84], [7.94, 8.475, 19.981], [9.209, 6.757, 21.836], [3.31, 6.051, 17.9], [2.552, 8.506, 22.323], [2.546, 1.506, 22.324], [2.599, 3.108, 18.246], [2.757, 5.002, 20.177], [1.436, 6.757, 22.029], [0.934, 5.685, 16.654], [10.46, 3.254, 23.423], [5.276, 3.547, 17.784], [7.801, 8.506, 22.324], [1.116, 8.504, 23.846], [2.8, 10.407, 18.229], [7.194, 0.442, 14.498], [2.276, 3.133, 14.25], [6.57, 5.179, 16.404], [2.948, 4.777, 13.659], [2.955, 0.684, 13.724], [9.647, 4.211, 15.306], [1.116, 5.02, 12.476], [9.11, 2.966, 16.541], [6.015, 4.449, 12.485], [9.76, 8.577, 18.078], [2.231, 6.301, 14.401], [1.71, 1.478, 17.888], [9.244, 3.67, 12.679], [6.938, 8.514, 18.174], [7.258, 2.607, 16.022], [5.573, 3.402, 15.923], [9.152, 8.844, 15.353], [4.387, 7.657, 15.478], [6.181, 2.998, 13.743], [2.795, 1.531, 20.284], [10.038, 4.945, 13.66], [8.269, 10.444, 15.887], [0.047, 9.263, 13.219], [0.382, 0.416, 18.74]]}, "structure_after_r2SCAN": {"cell_angstrom": [10.5, 10.5, 29.0], "elements": "Si O Si O O O O O O Si O O Si O O O Si O O O Si O O O Si O O O O O Si O Si Si Si Si Si Si O O O O O Si Si O O O Si O O Si O Si Si O O Si O Si O O O O Si O O O O O Si O O Hf O O O O O O O O Hf Hf O Hf O O Hf O O O O O O O O O Hf Hf Hf Hf Hf Hf Hf O Hf O O O O O Hf Hf Hf Hf O O O Hf O O O Hf O O O Hf O O O O O Hf Hf O O O O Hf O Hf O O O O O Ta O O O Ta Ga O O Ga O Ta O Ta O O O O Ga Ga O O", "tags": "001010011000010001111111000001010000111000110110110101100110010001101110211221221112112121212112221212111221111211212211222211222212122112121221111111111111111111111111", "positions_angstrom": [[4.132, 8.754, 5.852], [2.688, 8.373, 5.15], [9.418, 8.197, 13.822], [7.721, 10.191, 6.213], [8.209, 8.028, 12.731], [3.812, 10.216, 6.46], [1.936, 1.716, 5.97], [5.34, 1.448, 9.714], [3.815, 9.201, 12.096], [5.612, 3.394, 6.564], [0.353, 2.418, 8.06], [10.269, 0.332, 6.566], [8.254, 7.881, 8.387], [9.295, 2.801, 10.235], [8.756, 3.938, 7.822], [3.432, 5.638, 8.27], [9.342, 2.672, 8.653], [3.826, 3.276, 9.957], [1.425, 9.609, 11.035], [6.422, 3.849, 10.751], [2.641, 8.552, 11.228], [1.332, 8.253, 16.572], [4.364, 4.771, 14.938], [1.42, 6.075, 9.8], [0.407, 1.832, 6.522], [3.043, 1.366, 8.239], [9.001, 9.326, 8.37], [4.945, 4.82, 6.14], [0.233, 7.231, 5.471], [9.385, 9.371, 10.916], [9.237, 6.753, 5.91], [3.227, 8.002, 9.818], [8.638, 3.799, 6.195], [2.546, 6.866, 8.895], [3.883, 5.871, 6.715], [1.753, 7.31, 5.997], [0.988, 6.22, 11.34], [6.657, 1.372, 13.274], [3.141, 0.99, 11.066], [9.83, 2.774, 5.694], [2.514, 5.866, 5.82], [5.71, 3.415, 8.168], [10.357, 1.138, 11.963], [0.068, 10.046, 11.793], [7.04, 8.724, 5.994], [4.243, 2.006, 15.53], [0.002, 3.02, 17.922], [8.46, 1.379, 8.175], [5.465, 3.113, 9.711], [7.798, 1.509, 12.127], [4.424, 7.41, 6.74], [8.809, 7.893, 11.208], [5.634, 8.903, 5.19], [2.767, 1.659, 14.89], [9.174, 2.285, 11.768], [9.16, 6.843, 7.533], [8.917, 5.226, 5.482], [3.699, 1.658, 9.706], [7.944, 7.451, 9.923], [3.354, 1.25, 6.671], [6.888, 8.104, 7.515], [9.952, 6.73, 11.419], [7.098, 3.296, 5.898], [4.581, 2.198, 6.159], [8.854, 0.055, 7.325], [1.698, 1.313, 15.994], [5.353, 0.731, 12.576], [1.863, 7.658, 7.617], [6.618, 5.805, 13.392], [2.012, 7.279, 11.999], [3.839, 0.3, 12.377], [8.114, 7.74, 5.247], [9.125, 1.442, 23.684], [2.659, 6.87, 16.08], [8.584, 6.311, 17.91], [6.316, 1.44, 23.734], [9.126, 4.945, 23.682], [6.901, 7.898, 16.271], [1.386, 3.191, 21.922], [3.881, 8.441, 23.685], [5.239, 4.784, 19.845], [-0.002, 4.857, 19.804], [1.433, 4.788, 18.362], [10.42, 10.189, 23.311], [8.05, 3.462, 18.027], [4.095, 3.056, 19.554], [3.876, 1.447, 23.68], [7.953, 4.913, 20.097], [7.753, 1.442, 22.211], [5.363, 9.332, 18.502], [3.917, 6.69, 21.725], [2.983, 8.379, 19.918], [9.131, 8.443, 23.684], [5.866, 6.844, 18.658], [9.502, 1.173, 15.921], [3.873, 4.945, 23.686], [6.315, 4.94, 23.735], [3.91, 3.198, 21.725], [6.704, 4.971, 18.415], [5.17, 6.691, 23.311], [5.932, 6.567, 15.053], [2.504, 4.942, 22.209], [9.213, 3.299, 19.638], [9.643, 6.845, 19.675], [4.047, 6.475, 19.604], [6.636, 3.192, 21.921], [10.422, 6.691, 23.306], [8.431, 1.438, 20.049], [7.817, 10.159, 17.659], [5.244, 1.475, 19.572], [0.048, 8.676, 20.232], [9.162, 3.19, 21.727], [9.185, 10.129, 19.504], [9.976, 7.132, 16.564], [7.752, 4.942, 22.21], [1.314, 8.903, 18.586], [9.165, 10.19, 21.727], [1.066, 4.942, 23.732], [9.854, 6.672, 14.322], [4.054, 10.423, 19.628], [1.065, 1.44, 23.738], [6.322, 8.443, 23.736], [6.639, 10.19, 21.919], [5.165, 3.192, 23.309], [4.199, 4.87, 12.238], [0.945, 6.833, 18.778], [6.641, 6.693, 21.924], [5.173, 10.19, 23.309], [1.389, 10.192, 21.922], [3.915, 10.188, 21.728], [7.881, 8.418, 19.882], [9.165, 6.693, 21.724], [3.262, 6.0, 17.797], [2.508, 8.443, 22.211], [2.502, 1.442, 22.212], [2.585, 3.063, 18.134], [2.717, 4.949, 20.07], [1.392, 6.693, 21.917], [0.867, 5.619, 16.59], [10.416, 3.19, 23.311], [5.273, 3.476, 17.696], [7.757, 8.442, 22.212], [1.072, 8.44, 23.734], [2.752, 10.351, 18.112], [7.124, 0.361, 14.446], [2.309, 3.034, 14.093], [6.504, 5.141, 16.304], [2.93, 4.702, 13.525], [2.946, 0.568, 13.702], [9.659, 4.152, 15.251], [1.079, 4.932, 12.37], [9.106, 2.876, 16.438], [6.023, 4.397, 12.428], [9.712, 8.519, 17.993], [2.142, 6.156, 14.336], [1.662, 1.435, 17.816], [9.195, 3.606, 12.672], [6.886, 8.458, 18.073], [7.255, 2.572, 15.91], [5.549, 3.35, 15.831], [9.101, 8.771, 15.306], [4.303, 7.588, 15.354], [6.14, 2.927, 13.669], [2.731, 1.476, 20.158], [10.036, 4.879, 13.607], [8.216, 10.374, 15.814], [0.022, 9.211, 13.209], [0.336, 0.349, 18.656]]}, "run_times": ["melt and quench of 2 cells with the learned potential PET-MAD, 64 runs (168 atoms): 1,980 to 5,431 s each on 4 vCPUs (AMD EPYC, Intel Xeon).", "r²SCAN relaxation, 128 runs (168 atoms): 87 to 1,129 s each on 16 vCPUs (AMD EPYC, Intel Xeon).", "HSE06 single point, 4 runs (168 atoms): 411 to 964 s each on 16 vCPUs (AMD EPYC, Intel Xeon)."]}